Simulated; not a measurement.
{"formula": "Cs3RbV2O7", "space_group": "C2/m", "property": "refractive index and optical absorption", "method": {"name": "r²SCAN by independent particles, moved to HSE06's gap, without excitons, local fields, phonons or spin–orbit coupling", "program": "dft", "known_error": "In our tests on 54 crystals with direct gaps over 1.2 eV, it missed the refractive index measured below the gap by 3% on average, while Abbe numbers were about a quarter too high, and absorption near the edge was often only half the measured."}, "notes": ["The onsets share the error of HSE06's gap. In our tests on 35 oxides of early transition metals to which it gave over 4 eV, HSE06's gap was always wider than the measured one, mostly an edge of absorption, by 1.0 eV on average.", "The remaining notes are on the crystal's structure and ground state.", "In a chromate or an alkali metal's vanadate, the gap in r²SCAN can be too wide, as four were by 15 to 23% in our tests."], "caution": "The crystal's structure or ground state is in some doubt; see the notes after the results.", "values": {"refractive_index_at_long_wavelengths": 1.78, "electronic_permittivity": 3.17, "refractive_index_at_589_nm": 1.82, "refractive_index_at_589_nm_by_polarisation": {"at 40° from c": 1.75, "along b": 1.84, "at 27° from a": 1.85}, "birefringence_at_long_wavelengths": 0.09, "birefringence_at_589_nm": 0.096, "abbe_number": 32, "onset_of_direct_absorption_at_1_per_μm_eV": 5.19, "onset_above_band_gap_eV": 0.1, "onset_of_direct_absorption_at_10_per_μm_eV": 5.28, "direct_absorption_at_589_nm_per_μm": 0, "efficiency_of_an_ideal_solar_cell_0.5_μm_thick_by_direct_absorption_percent": 0.0}, "structure": {"cell": {"a": 10.878, "b": 6.647, "c": 7.822, "beta": 103.49}, "sites": [["Cs", "2a", 0, 0, 0], ["Cs", "4i", 0.3281, 0, 0.7967], ["Rb", "2c", 0, 0, 0.5], ["V", "4i", 0.3669, 0, 0.3098], ["O", "2d", 0, 0.5, 0.5], ["O", "4i", 0.2267, 0, 0.366], ["O", "8j", 0.1184, 0.2926, 0.8079]], "relaxed_in": "r²SCAN", "starting_structure": "a calculated one from the Open Quantum Materials Database"}, "ground_state": {"method": "r²SCAN", "program": "dft", "energy_above_hull_meV_per_atom": 7, "magnetic_order": "none"}, "notes_on_the_results": {"notes": ["Every transition is moved up by 1.22 eV, which makes the least direct gap 5.19 eV, as in HSE06. The band gap in HSE06 is 5.09 eV, and without phonons nothing is absorbed between the two.", "The transition across r²SCAN's least direct gap, at Γ, is weak: its Kane energy 2|p|²/m is 0.40 eV, as a mean over polarisations. That is summed over the 2 transitions within about 0.03 eV of the lowest. The first transition at that point whose mean Kane energy is 1 eV or more lies 0.20 eV higher. But absorption is strong just above that gap, so the transition across the least direct gap doesn't describe the edge.", "Some polarisation reaches 1 per μm at 5.19 eV, and at 5.30 eV all of them do, a spread of 0.11 eV. The first polarisation lies at 22° from c and the last at 33° from a, 87° apart.", "Up to 12 eV, the mean ε₂, smoothed by 0.1 eV, has 6 peaks, of which the lowest in energy and the most prominent are 4.0 at 5.6 eV, 3.3 at 6.6 eV, 4.8 at 8.3 eV and 4.8 at 9.8 eV.", "The remaining notes are on the crystal's structure and ground state.", "The crystal lies 7 meV per atom above another structure of this formula, one from OQMD in space group C2/m too but with its atoms arranged differently."]}, "run_times": {"this_property": ["HSE06 single point with band energies (13 atoms, 18 k-points, bands at 5 k-points): 15 s on 16 vCPUs (Intel Xeon).", "r²SCAN single point with independent-particle optics (13 atoms, 72 k-points, 36-point k-mesh for the optics, 115 bands, k·p interpolation between the k-points): 76 s on 4 vCPUs (Intel Xeon).", "r²SCAN single point with independent-particle optics (13 atoms, 72 k-points, 1 k-point for the optics, 38 empty bands): 28 s on 4 vCPUs (Intel Xeon).", "Together these used 11 vCPU-minutes."]}}